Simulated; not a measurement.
{"formula": "ZrO2", "space_group": "Pbca", "property": "point defect", "of": {"defect": "C on O's site", "site": ["O", "8c", 0.0021, 0.0222, 0.7388]}, "method": {"name": "r²SCAN supercell at one k-point, searched from several starting structures in PBEsol, corrected for its size, and set against HSE06's band edges", "program": "VASP 6.6.1, with our DFT code for the band edges and the permittivity, and pydefect 0.10.1 for the correction", "known_error": "Twenty-four acceptors' levels were 0.26 eV from measured ones on average, and mostly too deep; formation energies were 0.5 eV off for Schottky and Frenkel pairs, nearly all in halides, and a like calculation of neutral oxygen vacancies was 0.8 eV off."}, "notes": ["The remaining notes are on the crystal's structure and ground state.", "The gap in r²SCAN is typically 20 to 30% too narrow, by our tests."], "caution": "Some of these results are doubtful; see the notes after them.", "structure": {"cell": {"a": 5.099, "b": 10.092, "c": 5.27}, "sites": [["Zr", "8c", 0.247, 0.1156, 0.0342], ["O", "8c", 0.0021, 0.0222, 0.7388], ["O", "8c", 0.1277, 0.7104, 0.3742]], "relaxed_in": "r²SCAN", "starting_structure": "a calculated one from the Materials Project"}, "values": {"host_band_gap_eV": 5.38, "stable_charges": null, "transition_levels": [{"charges": "+4/+3", "above_valence_band_eV": 2.66, "below_conduction_band_eV": 2.72}, {"charges": "+3/+2", "above_valence_band_eV": null, "below_conduction_band_eV": null}, {"charges": "+2/0", "above_valence_band_eV": null, "below_conduction_band_eV": null}, {"charges": "0/-1", "above_valence_band_eV": null, "below_conduction_band_eV": null}, {"charges": "-1/-2", "above_valence_band_eV": 3.06, "below_conduction_band_eV": 2.31}], "formation_energy_with_fermi_level_at_valence_band_top_eV": {"+4": -7.31, "+3": -4.65, "+2": null, "+1": 1.49, "0": null, "-1": 7.44, "-2": 10.51}, "formation_energy_with_fermi_level_in_mid_gap_eV": null, "growth_for_these_energies": {"favours_the_defect": "most", "chemical_potentials_from_elements_at_0_K_eV": {"C": 0.0, "O": -4.59}, "in_equilibrium_with": ["elemental C", "solid ZrC from the Materials Project"]}, "unpaired_electrons": {"+4": 0, "+3": 1, "+2": 0, "0": 0, "-1": 1, "-2": 0}, "capture_of_a_carrier": {"charge_before": 4, "captures": "electron", "zero_phonon_line_eV": 2.72, "relaxation_energy_eV": 1.21, "mean_phonon_energy_meV": 81, "huang_rhys_factor": 15.0, "classical_barrier_to_nonradiative_capture_eV": 0.48, "emission_peak_if_radiative_eV": 1.52, "emission_width_at_300_K_eV": 0.77}}, "ground_state": {"method": "r²SCAN", "program": "our DFT code", "energy_above_hull_meV_per_atom": 13, "magnetic_order": "none"}, "notes_on_the_results": {"notes": ["Charges from +4 to −2 were calculated, in a supercell of 96 atoms whose images lie 10.5 Å apart. There, at one mean-value k-point, away from Γ, VASP relaxed 22 defect structures with PBEsol, and then, with r²SCAN, the best at each charge that the defect held. A relaxation stops, often at its first step in the second functional, once it is predicted to gain under 4 meV more in the first or 8 meV in the second, and that gain is counted. One that runs out of steps may have up to 50 meV left. The size correction (after Kumagai and Oba) uses a static permittivity of 22 to 28 by axis. Of two sites it is on the one that is lowest at a charge of −2, by 0.50 eV in PBEsol. Its other charges were started only there, and on another site its levels may differ.", "Aligned by the mean electrostatic potential, HSE06's valence-band top lies 0.73 eV below r²SCAN's, and its conduction-band bottom 0.37 eV above r²SCAN's, whose gap is 4.27 eV with the supercell's settings. Unless it is said below, a deep level stays put while those edges move, so its depth changes by that edge's shift.", "At a charge of −2, it has 4 Zr at 2.10 to 2.14 Å and 4 O at 2.64 Å, where O had 4 Zr at 2.16 to 2.23 Å and 4 O at 2.55 Å. At a charge of −1, with one unpaired electron and 52% of the atoms' spin on one C, it has 4 Zr at 2.16 to 2.22 Å and 4 O at 2.52 to 2.66 Å, where O had 4 Zr at 2.16 to 2.23 Å and 4 O at 2.55 Å. At a charge of +3, with one unpaired electron and 46% of the atoms' spin on one C, it has 3 O at 1.37 to 2.62 Å and 1 Zr at 2.27 Å, where O had 4 Zr at 2.16 to 2.23 Å and 4 O at 2.55 Å (of which 3 Zr are now 2.36 to 3.94 Å away and 3 O are now 3.25 to 3.74 Å away), and lies 1.6 Å off the site. At a charge of +4, it has 3 O at 1.30 to 2.55 Å and 1 Zr at 2.30 Å, where O had 4 Zr at 2.16 to 2.23 Å and 4 O at 2.55 Å (of which 3 Zr are now 2.64 to 4.13 Å away and 3 O are now 3.34 to 3.86 Å away), and lies 1.7 Å off the site.", "At a charge of 0 it or the atoms near it can rearrange, but the best such structure that was found misses being stable by 0.12 eV where it comes nearest: it has 1 O at 1.53 Å and 3 Zr at 2.16 to 2.33 Å, where O had 4 Zr at 2.16 to 2.23 Å and 4 O at 2.55 Å (of which 1 Zr is now 2.39 Å away and 3 O are now 2.76 to 2.81 Å away), and lies 0.4 Å off the site.", "At a charge of +4 the defect can capture an electron from the conduction-band bottom, which frees 2.72 eV. The atoms then move, by 2.6 amu^½ Å in mass-weighted distance, and give 1.21 eV to phonons, so the emission peaks at 1.52 eV. Of that relaxation, 0.26 eV is the correction for the cell's size, mostly for the ions' polarisation beyond it. The motion and its forces are only those within the cell. By the forces that set off that motion, the phonons' mean energy is 81 meV, and so the Huang–Rhys factor is 15. That makes the band 0.73 eV wide at half its height in the cold, and 0.77 eV at 300 K. The two states' parabolas cross 0.48 eV up, which is the classical barrier to capture without light. Any error in HSE06's gap passes into these energies. Stiff modes rule the phonons' mean energy, so the Huang–Rhys factor is a lower bound. In our tests in GaN, this method's emission peaks were 0.15 to 0.9 eV too low.", "The closed shell at a charge of +2 came out unstable beside a stable open one, from whose structure it wasn't started. So a lower form or spin of it may have been missed, and its energy and levels aren't settled. The closed shell at a charge of 0 came out unstable beside a stable open one, from whose structure it wasn't started. So a lower form or spin of it may have been missed, and its energy and levels aren't settled. That charge may be the lowest in mid-gap, so the energy there isn't settled.", "These numbers aren't settled, and are only for information. The charges that came out stable are +4, +3, −1 and −2. With the Fermi level at the valence-band top, the formation energy came out at −1.43 eV at a charge of +2 and 4.54 eV at 0. Counted from the valence-band top, the runs put the level (+3/−1) at 3.02 eV. In mid-gap the formation energy came out at 3.41 eV.", "O₂ is taken as no richer than at 1000 K and 1 bar, and all else is at 0 K. With the Fermi level less than 1.83 eV above the valence-band top, or less than 0.12 eV below the conduction-band bottom, its energy is below zero, so it would form until it had pushed the Fermi level back.", "Its structure at a charge of +2 isn't described here, and may differ by bonds that are broken or made. No charge more positive than +4 was calculated, though it may reach one, so a level may be missing, and the formation energy too high. Only the nearest neighbours are listed, so longer bonds may be left out. HSE06 often makes so wide a gap too narrow, by a few tenths of an eV or, in the widest, by over 2 eV, so levels may lie further from one edge or both than is given, and one just inside the true gap may be missed. The edges' error also passes into the formation energies of charged states, and of those with a shallow or localised carrier.", "The remaining notes are on the crystal's structure and ground state.", "The crystal lies 13 meV per atom above another structure of this formula, a measured one (COD 2300296) in space group P2_1/c."]}, "run_times": {"this_property": ["Our DFT code, r²SCAN single point (24 atoms, 48 k-points): 15 s on 4 vCPUs (AMD EPYC).", "Our DFT code, HSE06 single point with band energies (24 atoms, 18 k-points, bands at 3 k-points): 66 s on 16 vCPUs (AMD EPYC).", "Our DFT code, r²SCAN single point with band energies (24 atoms, 64 k-points, bands at 4 k-points): 18 s on 4 vCPUs (AMD EPYC).", "Our DFT code, r²SCAN DFPT Γ-point phonons, permittivity and Born charges with their ground state (24 atoms, 48 k-points, further k-points of its own for the field's response): 71 s on 16 vCPUs (AMD EPYC).", "pydefect, finite-size charge corrections, 27 runs: 2 to 3 s each on 4 vCPUs (AMD EPYC), summing to 55 s.", "Its runs, timed or not, include those on the perfect crystal, and any on an element, but not those behind its hull of competing phases."]}}